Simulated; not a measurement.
{"property": "core-level binding energies and their shifts (XPS)", "surface": "bare Cu(111)", "species": "GeCl2 (germanium dichloride), adsorbed whole. Its Ge is bonded to 3 Cu of the surface; 2 of its Cl are each bonded to 1 Cu of the surface.", "structure_from": "r²SCAN+rVV10 in our DFT code relaxed it, after a search with a learned potential. It's the lowest structure found in which the adsorbate stays whole, but the search also met a lower product of a reaction. In that functional it lies at -1.88 eV from the clean slab and the free adsorbate.", "series": ["Core levels after adsorption of GeCl2 on the metals, nitrides and oxides that meet in selective deposition, changing the surface"], "slab": "The slab was cut from the bulk crystal, with 4 atomic layers. The lowest 2 are held at the bulk's places. Here its cell has 64 Cu, Ge and 2 Cl in all, on 0.88 nm², which makes 1.14 of the added species per nm².", "definition": "A binding energy is the energy that takes one electron out of that atom's core shell, with the other electrons relaxed and the nuclei held, as in the main line of an X-ray photoelectron spectrum (XPS). It counts from the Fermi level. For a shift from a gas, the clean face's work function is added. A shift is this line less the other, so that a positive one is a higher binding energy. Its initial-state part is the change in the depth of the shell's Kohn–Sham level without a hole, and its final-state part is the rest, which is negative where the hole is better screened. Satellites, multiplets and vibrations are left out.", "method": "Plane-wave PAW DFT in VASP 6.6.1, in r²SCAN, RPBE and PBEsol, all on that one structure, with a cutoff of 450 eV, real-space projectors, Gaussian smearing of 0.15 eV, a shifted 4×4 mesh, and the Coulomb kernel cut off across the vacuum. The PAW files are Cu, Ge_d and Cl_GW. Each energy is the difference of two self-consistent total energies, with and without the hole (ΔSCF). The hole is spherical and has no spin, and the rest of the core is frozen. The runs have no spin. The electron goes to the Fermi level. Our own classical correction, for a charge and its mirror image with the calculated dipole, takes out the repulsion of the hole's periodic images. Ge's 3d shell is in the valence, so a hole in its 3p shell stands in for one in 3d. Charges are Bader's, from critic2, and count the hole's own. They're only a rough guide to a shift, since a hole makes its atom's basin swell, and the border between two atoms of one element moves easily. So a species' gain of Bader electrons overstates what the hole draws from the slab, most of all where its atom is bonded to the surface. A bond here is a distance within about 0.4 Å of the sum of two covalent radii.", "scale": "The calculation gives only differences, so each functional is made to match one measured line of each element, which no shift depends on: Ge 3d5/2 at 36.85 eV in GeH4 gas (our estimate from the unresolved doublet's 36.9 eV in Perry and Jolly, 1973, on a later calibration); Cl 2p3/2 at 207.39 eV in HCl gas (as given by Beach, 1985); Cu 2p3/2 at 932.7 eV from the Fermi level in copper (as given by the X-Ray Data Booklet).", "known_errors": "Our lab check was on faces of metals, clean and with atoms or small molecules. r²SCAN missed 19 measured shifts of the substrate's own top atoms by 0.07 eV on average, or 20% of their mean size (RPBE by 0.06 eV and PBEsol by 0.06 eV), and by 0.1 at most, and had the right sign in 15 of the 15 of 0.2 eV or more. It missed 34 binding energies by 0.20 eV on average, or 0.05% (RPBE by 0.26 eV and PBEsol by 0.27 eV), and by 0.7 at most. In a change of those from one species or surface to another it missed by 0.29 eV, or 23% of the changes' mean size. That met our own marks. It had no case like this one, with such a species on this sort of substrate, so these values' errors may be larger. On the molecules by which we chose the PAW files, r²SCAN's shifts differed on average from those of all-electron PySCF, whose whole core relaxes, by 0.04 eV for Ge (1%; 5 molecules; 0.10 eV in the final-state part alone), 0.09 eV for Cl (3%; 7 molecules; 0.03 eV in the final-state part alone) and 0.09 eV for Cu (16%; 3 molecules; 0.10 eV in the final-state part alone). In tests on Al, Cu or Ru, a line moved by 0.02 eV on average and 0.07 at most with the holes twice as far apart, at the same coverage (6 holes, in PBEsol); by 0.01 eV on average and 0.02 at most with a finer k-mesh (6 holes, in PBEsol); by 0.04 eV on average and 0.14 at most with a cutoff of 600 eV and exact projectors (6 holes, in r²SCAN). At the top of a tall species the holes' distance moved one by 0.11 eV. No thicker slab of a metal was tested. No shift of a surface species from a free molecule was checked against measurements, and such a one also has the error of the face's vacuum level. The lines are for this coverage, and include the field of the species in the other cells. In three PBEsol tests outside metals, a quarter of the coverage moved a line by 0.14 to 0.37 eV, or 14 to 27% of the species' change to the vacuum level. A line also depends on its structure: bonds 0.02 Å shorter moved one molecule's Hf 4f by 0.22 eV.", "substrate": {"about": "Its own lines are of a hole in a supercell of 64 atoms of the bulk crystal, at the slab's calculated lattice. The scales' crystals have lattices of their own, so even a pure metal's line can differ a little from the one that sets its scale.", "binding_energy_eV": {"Cu 2p3/2": {"r²SCAN": 932.8, "RPBE": 932.81, "PBEsol": 932.81}}, "clean_face's_work_function_eV": {"r²SCAN": 4.85, "RPBE": 4.61, "PBEsol": 4.92}, "work_function_with_the_species_in_r²SCAN_eV": 4.82}, "lines": [{"line": "Ge 3d5/2", "atom": "Ge1", "which_is": "Ge in GeCl2, bonded to 2 Cl, and to 3 Cu of the surface", "atoms_like_it_with_itself": 1, "bond_lengths_ang": {"Cl": [2.38, 2.39], "surface Cu": [2.39, 2.8, 2.83]}, "height_over_the_clean_face's_outermost_heavy_atom_ang": 2.2, "binding_energy_eV": {"r²SCAN": 29.7, "RPBE": 29.82, "PBEsol": 29.81}, "shifts": [{"from": "free GeCl2's Ge bonded to 2 Cl", "eV": {"r²SCAN": -3.93, "RPBE": -3.94, "PBEsol": -3.7}, "initial-state_part_in_r²SCAN_eV": -0.38, "final-state_part_in_r²SCAN_eV": -3.55}], "in_r²SCAN": {"bader_charge_without_and_with_the_hole_e": [0.73, 0.57], "species'_gain_of_bader_electrons_with_the_hole": 1.04, "correction_for_the_hole's_images_already_included_eV": 0.0}}, {"line": "Cl 2p3/2", "atom": "Cl2", "which_is": "Cl in GeCl2, bonded to Ge, and to Cu of the surface", "atoms_like_it_with_itself": 2, "bond_lengths_ang": {"Ge": [2.38], "surface Cu": [2.37]}, "height_over_the_clean_face's_outermost_heavy_atom_ang": 2.4, "binding_energy_eV": {"r²SCAN": 198.38, "RPBE": 198.43, "PBEsol": 198.43}, "shifts": [{"from": "free GeCl2's Cl bonded to Ge", "eV": {"r²SCAN": -2.42, "RPBE": -2.53, "PBEsol": -2.33}, "initial-state_part_in_r²SCAN_eV": 0.5, "final-state_part_in_r²SCAN_eV": -2.92}], "in_r²SCAN": {"bader_charge_without_and_with_the_hole_e": [-0.56, -0.03], "species'_gain_of_bader_electrons_with_the_hole": 0.63, "correction_for_the_hole's_images_already_included_eV": -0.01}}, {"line": "Cu 2p3/2", "atom": "Cu3", "which_is": "surface Cu bonded to 9 Cu, and to Cl and Ge of the species", "atoms_like_it_with_itself": 2, "bond_lengths_ang": {"Cu": "2.52 to 2.57", "species Cl": [2.37], "species Ge": [2.83]}, "height_over_the_clean_face's_outermost_heavy_atom_ang": 0.1, "binding_energy_eV": {"r²SCAN": 932.72, "RPBE": 932.72, "PBEsol": 932.73}, "shifts": [{"from": "the substrate's own line", "eV": {"r²SCAN": -0.08, "RPBE": -0.09, "PBEsol": -0.08}, "initial-state_part_in_r²SCAN_eV": -0.08, "final-state_part_in_r²SCAN_eV": 0.0}], "in_r²SCAN": {"bader_charge_without_and_with_the_hole_e": [0.11, 0.62], "correction_for_the_hole's_images_already_included_eV": 0.0}}, {"line": "Cu 2p3/2", "atom": "Cu4", "which_is": "surface Cu bonded to 9 Cu, and to Ge of the species", "atoms_like_it_with_itself": 1, "bond_lengths_ang": {"Cu": "2.49 to 2.56", "species Ge": [2.39]}, "height_over_the_clean_face's_outermost_heavy_atom_ang": 0.0, "binding_energy_eV": {"r²SCAN": 933.03, "RPBE": 933.04, "PBEsol": 933.03}, "shifts": [{"from": "the substrate's own line", "eV": {"r²SCAN": 0.23, "RPBE": 0.23, "PBEsol": 0.22}, "initial-state_part_in_r²SCAN_eV": 0.32, "final-state_part_in_r²SCAN_eV": -0.09}], "in_r²SCAN": {"bader_charge_without_and_with_the_hole_e": [-0.12, 0.38], "correction_for_the_hole's_images_already_included_eV": 0.0}}], "agreement_of_the_functionals": {"shifts_whose_sign_they_agree_on": 3, "shifts_whose_sign_they_disagree_on": 0, "other_shifts_within_0.1_eV_of_zero_in_one_or_more": 1, "their_mean_span": "0.11 eV, or 7% of the shifts' mean size"}, "clean_face's_top_atoms'_binding_energies_in_r²SCAN_eV": ["Cu bonded to 9 Cu, 0.0 Å deep: 932.48", "Cu bonded to 12 Cu, 2.0 Å deep: 932.77"], "structure": {"about": "In Å, with z along the outward normal. The atoms with lines are numbered, and the rest of the species and the slab's nearest atoms follow.", "cell_ang": [[10.07, 0.0, 0.0], [-5.035, 8.721, 0.0], [0.0, 0.0, 19.0]], "atoms": ["Ge1 0.00 0.00 0.00", "Cl2 0.50 2.32 0.16", "Cu3 0.47 1.78 -2.14", "Cu4 -0.80 -0.43 -2.22", "Cl 2.29 -0.65 0.16", "Cu 1.76 -0.43 -2.14", "Cu -2.02 0.30 -4.26", "Cu 0.51 0.32 -4.21", "Cu -0.77 -1.87 -4.26", "Cu -2.04 -2.60 -2.23", "Cu -3.30 -0.42 -2.23", "Cu -0.79 3.97 -2.24", "Cu -0.76 2.48 -4.24", "Cu 0.46 -2.62 -2.24", "Cu -2.07 1.76 -2.24", "Cu 1.75 3.97 -2.23", "Cu 1.74 2.48 -4.24", "Cu 3.04 1.79 -2.26", "Cu -5.79 -0.41 -2.23", "Cu -2.03 6.10 -2.24", "Cu -3.28 -1.87 -4.25", "Cu -3.28 6.86 -4.24", "Cu 0.50 4.66 -4.25"]}, "run_times": ["the ground state of a slab in VASP, in PBEsol and then RPBE and then r²SCAN (67 atoms): 1,918 s on 16 vCPUs (AMD EPYC).", "a core hole of a slab in VASP, in PBEsol and then RPBE and then r²SCAN, 4 runs (67 atoms): 1,287 to 1,724 s each on 16 vCPUs (AMD EPYC, Intel Xeon)."]}